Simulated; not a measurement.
{"formula": "LaNiPdGa", "space_group": "P-6m2", "property": "Bader charges", "method": {"name": "r²SCAN, with Bader's analysis of the density", "program": "our DFT code", "known_error": "In our tests on over 100 crystals, our DFT code's and VASP's mean charges of an element differed by 0.01 e in the median, and by about 0.3 e at most, in perchlorates, where our DFT code's match a calculation with all the electrons."}, "notes": ["A Bader charge is not an oxidation state: in a salt it's usually smaller, and in an alloy it also counts how the atoms share the space.", "Our own script averages the atoms' charges, and gives any maximum of the density on a bond between two like atoms of a non-metal or metalloid to those atoms.", "Electrons between the atoms, as in an electride, count as an atom's unless the density has a maximum there."], "structure": {"cell": {"a": 4.299, "c": 9.751}, "sites": [["La", "1a", 0, 0, 0], ["La", "1d", "1/3", "2/3", 0.5], ["Ni", "2g", 0, 0, 0.298], ["Pd", "2h", "1/3", "2/3", 0.1895], ["Ga", "2i", "2/3", "1/3", 0.2633]], "relaxed_in": "r²SCAN", "starting_structure": "a calculated one from the Open Quantum Materials Database"}, "values": {"mean_charges_e": {"La": 1.49, "Ni": -0.55, "Pd": -0.94, "Ga": 0.0}, "mean_basin_volumes_Å3": {"La": 22.6, "Ni": 16.6, "Pd": 21.3, "Ga": 17.6}}, "ground_state": {"method": "r²SCAN", "program": "our DFT code", "energy_above_hull_meV_per_atom": 52, "magnetic_order": "none"}, "run_times": {"this_property": ["Our DFT code, r²SCAN single point with Bader charges (8 atoms, 720 k-points): 66 s on 4 vCPUs (Intel Xeon)."]}}